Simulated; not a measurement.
{"material": "amorphous Si₈₃La₁₇ oxide", "nominal_atomic_percent": {"La": 5.83, "O": 65.69, "Si": 28.47}, "how_its_cells_were_made": "The learned potential PET-MAD-S 1.6 cooled 6 melts of about 102 atoms (starting temperature 3900 to 4300 K) at 85 to 96 K/ps, with its pressure corrected to DFT's, to 45% of their starting temperature, and then to 300 K in a few ps. VASP, in r²SCAN+rVV10 without spin, then relaxed each glass's atoms and volume at 0 K. Springs kept the hot anions from pairing. So fast a quench leaves more disorder than a real glass has, and the composition may really crystallise or unmix.", "cell": "Number 2 of 6. One cell's values scatter about the glass's.", "atoms_in_the_cell": {"La": 6, "O": 67, "Si": 29}, "structure": {"method": "A learned potential's quench, last relaxed in r²SCAN+rVV10 by our DFT code.", "cubic_cell_side_angstrom": 11.569, "positions_angstrom": {"La": [[10.09, 3.28, 8.99], [4.1, 5.78, 1.29], [10.56, 10.94, 4.97], [9.64, 10.77, 8.81], [1.97, 5.47, 9.58], [3.3, 2.96, 4.22]], "O": [[6.86, 1.56, 10.87], [3.51, 5.84, 3.44], [5.17, 0.23, 0.81], [10.17, 6.47, 10.52], [9.09, 0.99, 7.31], [2.03, 7.23, 5.26], [4.02, 11.0, 7.32], [5.39, 10.43, 5.28], [2.84, 4.31, 11.36], [4.83, 3.5, 6.24], [2.28, 8.23, 1.66], [5.64, 3.96, 8.68], [6.16, 4.07, 4.18], [4.35, 2.28, 11.03], [3.43, 9.6, 11.35], [1.89, 10.95, 1.55], [10.21, 5.36, 1.37], [7.36, 9.09, 4.33], [9.75, 10.27, 2.98], [11.26, 8.41, 1.71], [10.13, 1.28, 3.29], [7.3, 2.46, 5.96], [11.23, 0.67, 0.99], [8.24, 4.4, 8.94], [6.97, 4.96, 6.66], [5.14, 8.69, 9.42], [6.98, 6.51, 3.84], [6.21, 5.16, 1.72], [7.77, 11.55, 5.26], [9.45, 9.66, 6.74], [1.79, 4.53, 4.82], [0.97, 6.39, 3.03], [2.0, 1.78, 0.43], [9.69, 2.85, 1.3], [0.49, 9.34, 4.42], [0.81, 6.42, 0.42], [3.71, 3.23, 1.92], [3.52, 7.01, 10.67], [7.29, 8.72, 7.83], [0.99, 9.02, 6.92], [7.48, 8.18, 10.42], [11.09, 5.28, 8.3], [1.14, 1.69, 2.91], [7.95, 10.68, 10.69], [6.44, 6.42, 8.8], [0.04, 1.64, 5.32], [4.18, 1.86, 8.13], [10.97, 3.7, 3.42], [3.03, 4.24, 8.08], [8.56, 0.57, 1.12], [6.37, 9.45, 0.91], [5.05, 0.05, 9.72], [6.47, 0.53, 7.56], [8.55, 7.33, 5.78], [2.6, 8.88, 8.99], [2.93, 9.73, 5.3], [3.57, 0.8, 5.01], [11.48, 4.24, 10.76], [0.45, 7.54, 9.03], [9.39, 1.21, 10.18], [8.95, 8.92, 0.85], [4.19, 9.88, 2.27], [0.18, 10.19, 9.1], [8.46, 4.45, 3.08], [6.44, 11.14, 2.98], [9.24, 7.67, 3.2], [9.5, 7.53, 8.23]], "Si": [[7.66, 1.0, 6.55], [6.73, 10.56, 4.47], [11.03, 5.55, 11.57], [2.07, 5.98, 4.2], [4.36, 3.42, 7.84], [1.06, 8.99, 8.52], [9.89, 1.27, 1.68], [6.38, 3.77, 5.75], [6.88, 4.95, 8.31], [2.89, 9.7, 1.31], [8.03, 7.63, 4.27], [8.68, 8.29, 7.05], [9.83, 4.11, 2.32], [6.55, 7.99, 9.1], [0.89, 7.38, 1.77], [3.2, 2.88, 0.44], [1.61, 8.8, 5.41], [1.21, 0.85, 1.47], [10.63, 6.66, 8.96], [4.94, 0.44, 8.15], [11.41, 2.2, 3.87], [8.19, 0.71, 11.12], [9.81, 8.87, 2.25], [3.9, 10.95, 5.67], [5.56, 10.57, 1.76], [7.68, 9.29, 11.56], [5.32, 1.03, 10.98], [3.68, 8.53, 10.14], [6.95, 5.06, 3.11]]}}, "density": {"method": "The volume that VASP's r²SCAN+rVV10 gave after the learned potential's quench.", "known_error": "It was 4% from the measured density (root mean square) in 45 oxide glasses and dense films.", "g_per_cm3": 2.92}, "thermal_conductivity": {"method": "Calculated by the harmonic theory of Allen and Feldman, in r²SCAN+rVV10 without spin, by our plane-wave PAW DFT code. That relaxed the cell's atoms again at its volume, to 0.003 eV/Å, and found its force constants by perturbation theory, at 500 eV and Γ. They were interpolated to 4×4×4 wavevectors, with the long-ranged forces of the Born charges. A mode's diffusivity sums its couplings to the others by the heat flux, and we gave that sum's delta function a Gaussian's standard deviation of 1.4 meV, which is four spacings of the lower half of the modes. The modes have Bose–Einstein statistics, and the structure is frozen at every temperature. Anharmonicity, the long free paths of sound waves, any electrons' heat and a film's interfaces are left out.", "known_error": "It usually reads low, and it failed its check on films. For about 55 bulk oxide glasses at room temperature, it gave a median 0.8 of the measured value, and 0.65 to 1.1 for eight in ten. About a quarter of those were measured as diffusivities, which we multiplied by our own heat capacities. For 19 oxide and nitride films the median was 0.8 too, but that range was 0.5 to 1.6, and it predicted the changes between one laboratory's films no better than assuming none. In–Zn and In–Ga–Zn oxides read 0.45 to 0.75, and no oxide of Hf or Zr could be checked. Other temperatures are nearly unchecked, and the cold values can be much lower still, as Si₃N₄'s was at 100 K.", "cautions": ["Some of these results are doubtful; see the notes after them."], "at_300_k_w_per_m_k": 0.749, "along_x_y_and_z_at_300_k_w_per_m_k": [0.726, 0.772, 0.748], "by_temperature_w_per_m_k": {"100 K": 0.395, "150 K": 0.531, "200 K": 0.626, "250 K": 0.696, "300 K": 0.749, "400 K": 0.823, "500 K": 0.87, "600 K": 0.902}, "notes_on_the_results": {"cautions": ["In this cell, some interpolated modes away from Γ are imaginary, and are left out."]}}, "dielectric_response": {"method": "Perturbation theory in r²SCAN+rVV10 by our DFT code, on a shifted 2×2×2 mesh, with the ions' part from the harmonic modes at Γ. One soft mode can dominate that part in a cell.", "known_error": "These weren't themselves checked against measurements. In 356 oxide cells both constants were a median 2% above those of a method in VASP, whose static constant erred by about 25% against measured oxides. That one was 1.6 to 1.8 times too high for five of nine films with much La or Zr, and only 0.4 to 0.6 of the four highest measured constants, those of Nb₂O₅, SrTa₂O₆, LaLuO₃ and a bismuth borate.", "electronic_dielectric_constant": 2.43, "static_dielectric_constant": 6.04, "mean_born_charges_e": {"La": 3.71, "O": -1.74, "Si": 3.26}}, "run_times": ["r²SCAN+rVV10 relaxation, perturbation theory with a field and Allen–Feldman sums in our DFT code (102 atoms): 505 s on 16 vCPUs (AMD EPYC)."]}